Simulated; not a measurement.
{"formula": "ScMnP", "space_group": "Pnma", "property": "electric field gradients and quadrupole couplings", "method": {"name": "r²SCAN", "program": "dft", "known_error": "In our tests on 74 crystals, none a known magnet or with a U, 83 quadrupole couplings lay typically 10% from the measured ones, but small ones can be far off, and in four salts with nearly degenerate d orbitals Fe's Mössbauer splittings were mostly 1.6 to 3 times too large."}, "notes": ["The gradients are for atoms at rest. Vzz is the tensor's principal value of largest size. A coupling is the size of eQVzz/h, for the isotope's tabulated quadrupole moment Q (Stone, IAEA, INDC(NDS)-0833, 2021).", "The gradients are those of the magnetic state, whose order, uneven filling of the orbitals or slight distortion can give a site a gradient or an asymmetry that the structure's symmetry forbids. Where it makes a site's atoms differ, the largest is given. An NQR line leaves out the hyperfine field of that order, which would split it.", "The remaining notes are on the crystal's structure and ground state.", "r²SCAN can give a metal moments that are too large, or that the real one lacks, and can choose the wrong order.", "r²SCAN's large moments on Mn made several metals' volumes over 5% too large in our tests."], "caution": "Some of these results are doubtful; see the notes after them.", "values": {"sites": {"Sc": {"Vzz_1e21_V_per_m2": -1.3, "asymmetry": 0.33, "Vzz_axis": "at 87° to its shortest bond (to P)", "isotope": "45Sc", "quadrupole_coupling_size_MHz": 6.9, "highest_NQR_line_MHz": 1.46}, "Mn": {"Vzz_1e21_V_per_m2": 1.38, "asymmetry": 0.68, "isotope": "55Mn", "quadrupole_coupling_size_MHz": 11.0, "highest_NQR_line_MHz": 3.06}, "P": {"Vzz_1e21_V_per_m2": 1.98, "asymmetry": 0.28}}}, "structure": {"cell": {"a": 6.549, "b": 3.723, "c": 7.543}, "sites": [["Sc", "4c", 0.0361, 0.25, 0.1731], ["Mn", "4c", 0.1327, 0.25, 0.5563], ["P", "4c", 0.2572, 0.25, 0.8688]], "relaxed_in": "r²SCAN", "starting_structure": "a calculated one from the Open Quantum Materials Database"}, "ground_state": {"method": "r²SCAN", "program": "dft", "energy_above_hull_meV_per_atom": 26, "magnetic_order": "ferromagnetic"}, "notes_on_the_results": {"notes": ["At Mn and P, a coarser mesh of k-points may change the gradient by up to a quarter, or by 0.04 × 10²¹ V/m² where it is small."]}, "run_times": {"this_property": ["r²SCAN single point with electric field gradients, 2 runs (12 atoms, spin-polarised): 28 s (480 k-points) and 50 s (1,008 k-points) on 16 vCPUs (AMD EPYC)."]}}